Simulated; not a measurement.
{"formula": "SrCaMgF6", "space_group": "P-31c", "property": "refractive index and optical absorption", "method": {"name": "r²SCAN by independent particles, moved to HSE06's gap, without excitons, local fields, phonons or spin–orbit coupling", "program": "dft", "known_error": "In our tests on 54 crystals with direct gaps over 1.2 eV, it missed the refractive index measured below the gap by 3% on average, while Abbe numbers were about a quarter too high, and absorption near the edge was often only half the measured."}, "notes": ["The onsets rest on HSE06's gap, which is too narrow in such halides, and leave out excitons, which lower a real edge and so take back part of that error. In our tests on five, that gap lay from 1.5 eV under the measured edge of absorption to 0.3 above it.", "The remaining notes are on the crystal's structure and ground state.", "The gap of a halide in r²SCAN is typically 25 to 35% too narrow, by our tests."], "values": {"refractive_index_at_long_wavelengths": 1.4, "electronic_permittivity": 1.96, "refractive_index_at_589_nm": 1.41, "refractive_index_at_589_nm_by_polarisation": {"across c": 1.41, "along c": 1.39}, "birefringence_at_long_wavelengths": 0.015, "birefringence_at_589_nm": 0.015, "abbe_number": 110, "onset_of_direct_absorption_at_1_per_μm_eV": 9.16, "onset_above_band_gap_eV": 0.1, "onset_of_direct_absorption_at_10_per_μm_eV": 9.72, "direct_absorption_at_589_nm_per_μm": 0, "efficiency_of_an_ideal_solar_cell_0.5_μm_thick_by_direct_absorption_percent": 0.0}, "structure": {"cell": {"a": 5.596, "c": 10.064}, "sites": [["Sr", "2b", 0, 0, 0], ["Ca", "2c", "1/3", "2/3", 0.25], ["Mg", "2d", "2/3", "1/3", 0.25], ["F", "12i", 0.0335, 0.372, 0.6405]], "relaxed_in": "r²SCAN", "starting_structure": "a calculated one from the Alexandria database"}, "ground_state": {"method": "r²SCAN", "program": "dft", "energy_above_hull_meV_per_atom": 79, "magnetic_order": "none"}, "notes_on_the_results": {"notes": ["Every transition is moved up by 1.39 eV, which makes the least direct gap 9.06 eV, as in HSE06. That is also its band gap.", "The transition across r²SCAN's least direct gap, at Γ, is allowed: its Kane energy 2|p|²/m is 1.28 eV, as a mean over polarisations (0.00 across c and 3.8 along c). That is summed over the 3 transitions within about 0.03 eV of the lowest.", "Some polarisation reaches 1 per μm at 9.07 eV, and at 9.30 eV all of them do, a spread of 0.23 eV. By axis, it is first reached at 9.30 eV across c and 9.07 eV along c.", "Up to 16 eV, the mean ε₂, smoothed, has peaks of 2.2 at 12.6 eV and 1.9 at 13.8 eV."]}, "run_times": {"this_property": ["HSE06 single point with band energies (18 atoms, 32 k-points, bands at 2 k-points): 26 s on 16 vCPUs (AMD EPYC).", "r²SCAN single point with independent-particle optics, 2 runs (18 atoms, 75 k-points): 13 s (1 k-point for the optics, 66 empty bands) and 4.7 min (90 empty bands) on 4 vCPUs (AMD EPYC).", "Together these used 26 vCPU-minutes."]}}